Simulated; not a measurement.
{"formula": "CaMnSi", "space_group": "P4/nmm", "property": "relaxed structure and formation energy", "method": {"name": "r²SCAN+rVV10", "program": "dft", "known_error": "On compounds with a large volume per atom in our tests, it missed measured formation enthalpies by 0.06 eV per atom and volumes by 1.7% on average. Its competing phases and elements may have used one too. Put on one zero, their energies agreed within 0.13 meV per atom in nine of ten, but about one magnetic run in fifty ended in another state."}, "notes": ["The hull is built from a list of measured and predicted phases of these elements, in the same method. Most of those were relaxed by a learned potential and then loosely by DFT, which in a few left the potential's cell as it was.", "In our tests the cohesive energies of 22 transition metals missed by 0.4 eV per atom on average, and a compound carries its elements' errors in proportion.", "Our list of phases has no other structure of this formula, so none was compared.", "Its gap is called direct or indirect in the zone of the magnetic cell, which is twice as large as the crystal's primitive cell and folds its bands.", "r²SCAN+rVV10 can choose the wrong magnetic order, or give one to a crystal that really has none."], "caution": "Some of these results are doubtful; see the notes after them.", "structure": {"origin_choice": 2, "cell": {"a": 4.182, "c": 7.035}, "sites": [["Ca", "2c", 0.25, 0.25, 0.3331], ["Mn", "2a", 0.75, 0.25, 0], ["Si", "2c", 0.25, 0.25, 0.7903]], "relaxed_in": "r²SCAN+rVV10", "before_relaxation": {"source": "a guess, made by putting other elements into a known structure and scaling its cell", "space_group": "P4/nmm", "origin_choice": 2, "cell": {"a": 4.004, "c": 7.828}, "sites": [["Ca", "2c", 0.25, 0.25, 0.3138], ["Mn", "2a", 0.75, 0.25, 0], ["Si", "2c", 0.25, 0.25, 0.8466]]}}, "values": {"formation_energy_eV_per_atom": -0.528, "energy_above_hull_meV_per_atom": 0, "cohesive_energy_eV_per_atom": 4.03, "band_gap_eV": 0.09, "gap_is_direct": false, "least_direct_gap_eV": 0.12, "density_g_per_cm3": 3.32, "volume_Å3_per_atom": 20.5, "magnetic_order": "antiferromagnetic", "kind_of_order_is_decided_in_this_method": true, "net_moment_μB_per_formula_unit": 0.0, "dimensions_of_bonding": 3, "is_polar": false, "nearest_neighbours_Å": {"Mn–Si": 2.56, "Ca–Si": 3.08}, "neighbours": {"Ca": "5 Si (4 at 3.08 and 1 at 3.22 Å), 4 Mn at 3.14 Å and 4 Ca at 3.78 Å [1 more Si at 3.82 Å]", "Mn": "4 Si at 2.56 Å, 4 Mn at 2.96 Å and 4 Ca at 3.14 Å", "Si": "4 Mn at 2.56 Å and 5 Ca (4 at 3.08 and 1 at 3.22 Å) [1 more Ca at 3.82 Å]"}, "lowest_mixture_of_other_formulas": [{"formula": "Ca2Si", "space_group": "Pnma", "share_of_atoms": 0.4, "formation_energy_eV_per_atom": -0.555, "structure_is_from": "the Materials Project"}, {"formula": "CaMn2Si2", "space_group": "I4/mmm", "share_of_atoms": 0.333, "formation_energy_eV_per_atom": -0.5, "structure_is_by_analogy": true}, {"formula": "Mn3Si", "space_group": "I4/mmm", "share_of_atoms": 0.267, "formation_energy_eV_per_atom": -0.315, "structure_is_from": "our own calculations"}], "energy_above_that_mixture_meV_per_atom": -55}, "measured": ["Measured at an unlisted temperature: a = 4.181 Å and c = 7.143 Å (Dascoulidou et al., Zeitschrift für anorganische und allgemeine Chemie 624, 119, 1998; COD 1539683). The relaxed volume is 1.5% smaller. In the measured cell, the relaxed fractional coordinates put every atom within 0.03 Å of its measured place.", "The measured magnetic order is antiferromagnetic, by neutron diffraction (Welter et al., Solid State Communications, 1996).", "The measured ordered moment of its Mn atoms is about 3.3 μB, by neutron diffraction (Welter et al., Solid State Communications, 1996).", "The measured Néel temperature is about 360 K, by neutron diffraction (Welter et al., Solid State Communications, 1996).", "The measured direction of the moments is along c, by neutron diffraction (Welter et al., Solid State Communications, 1996).", "A real order can be non-collinear, or repeat over a longer distance than any of the few arrangements that are calculated.", "An ordered moment that is measured by neutrons includes the orbital part, and in an antiferromagnet is lowered by zero-point fluctuations of the spins, while a calculated one is the spin within a sphere.", "Measured: volume 20.82 Å³/atom (diffraction).", "Measured: volume 20.81 Å³/atom (diffraction)."], "notes_on_the_results": {"notes": ["DFT reaches this structure both by itself and after a learned potential has taken the relaxation's first steps. No distortion of lower symmetry was looked for, except any that an order of spins or orbitals brings, so the crystal may be unstable against one.", "The crystal's strongest bonds, judged by their lengths, formed layers before its relaxation, and now form a three-dimensional network. A bond that joins them, Ca–Si, has shortened from 4.17 to 3.22 Å.", "The formation energy is relative to fcc Ca, antiferromagnetic δ-Mn (lower in r²SCAN+rVV10 than its usual form) and diamond Si.", "Calculated moments can open a gap as narrow as this crystal's in one that is really a metal, as r²SCAN's do in TaSe₂, though a real gap may also be wider."]}, "run_times": {"relaxation_and_ground_state": ["The learned potential PET-OMat, first guess at the structure, which DFT may not use (6 atoms): 9 s on 4 vCPUs (Intel Xeon).", "r²SCAN+rVV10 single point, 12 runs (6 atoms, spin-polarised): from 7 s (384 k-points, light settings) to 15 s (720 k-points) on 4 vCPUs (AMD EPYC), summing to 2.2 min.", "r²SCAN+rVV10 single point, 11 runs (spin-polarised): from 6 s (12 atoms, 200 k-points, light settings) to 15 s (24 atoms, 96 k-points, light settings) on 16 vCPUs (AMD EPYC), summing to 1.7 min.", "r²SCAN+rVV10 relaxation, 5 runs (spin-polarised): from 9 s (12 atoms, 100 k-points, 5 steps) to 26 s (6 atoms, 384 k-points, 13 steps) on 16 vCPUs (AMD EPYC), summing to 75 s.", "r²SCAN+rVV10 relaxation (6 atoms, 128 k-points, spin-polarised, 8 steps): 22 s on 4 vCPUs (AMD EPYC).", "r²SCAN+rVV10 single point with band energies, 3 runs (12 atoms, 392 k-points, spin-polarised): from 11 s (bands at 5 k-points) to 24 s (bands at 111 k-points) on 16 vCPUs (AMD EPYC), summing to 53 s.", "Together these used 72 vCPU-minutes."]}}